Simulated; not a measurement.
{"formula": "YTiRuSi2", "space_group": "I-4m2", "property": "surface energy and work function", "of": {"face": "(0 0 1)", "terminations": ["half a plane of Y, with Si at 1.21 Å beneath it as cut", "half a plane of Y, with Si at 1.21 Å beneath it as cut"]}, "method": {"name": "r²SCAN on a slab", "program": "dft", "known_error": "In our r²SCAN tests, work functions were 0.2 eV too low on average and up to 0.7 (37 faces of 16 crystals), and five elements' mean surface energies within 21% of measurement; compounds' are untested."}, "notes": ["The surface stress is rough: in our test on one face of a metal, it went from 0.8 to 1.9 N/m with the mesh and the thickness.", "The cut leaves half of one plane on each side, and a face that ends in a whole plane can have very different values.", "The cut breaks 25.2 Y–Si (3.06 Å), 12.6 Y–Ru (3.36 Å), 12.6 Y–Ti (3.36 Å) and 6.3 Si–Si (2.41 Å) bonds per nm², for the two new faces together.", "The slab's two sides end in the same planes, but their atoms may lie differently, so its energy and stress are their means, and any pair of numbers has one for each.", "The slab is bare and stoichiometric. A learned potential (PET-OMat) chose its cut and starting positions, from which r²SCAN relaxed it, with its middle held. A reconstruction may have been missed, and no other thickness was tried."], "structure": {"cell": {"a": 3.982, "c": 10.809}, "sites": [["Y", "2a", 0, 0, 0], ["Ti", "2c", 0, 0.5, 0.25], ["Ru", "2d", 0, 0.5, 0.75], ["Si", "4e", 0, 0, 0.3885]], "relaxed_in": "r²SCAN", "starting_structure": "a calculated one from the Alexandria database", "slab": {"atoms": 30, "thickness_A": 16.2, "surface_cell": {"a": 3.98, "b": 7.96, "gamma": 90.0}}}, "values": {"mean_surface_energy_J_per_m2": 2.05, "work_function_eV": [2.94, 3.06], "mean_tensile_surface_stress_averaged_over_directions_N_per_m": 1.7, "outer_atoms_move_out_from_slab_middle_A": [{"Y": -0.3}, {"Y": -0.18}]}, "ground_state": {"method": "r²SCAN", "program": "dft", "energy_above_hull_meV_per_atom": 24, "magnetic_order": "none"}, "notes_on_the_results": {"notes": ["Another cut of this face gives 2.07 J/m², as the mean of its two sides.", "Another cut of this face gives 1.82 J/m², as the mean of its two sides.", "Another cut of this face gives 2.08 J/m²."]}, "run_times": {"this_property": ["The learned potential PET-OMat, first guess at the structure, which DFT may not use (5 atoms): 8 s on 4 vCPUs (Intel Xeon).", "The learned potential PET-OMat, screening and relaxations of candidate slabs, 3 runs (at most 112 atoms): from 27 s (1 face) to 3.2 min (12 faces) on 16 vCPUs, summing to 4.2 min.", "r²SCAN relaxation in a fixed cell, 6 runs (cell with vacuum): from 24 s (15 atoms, 100 k-points, 5 steps) to 87 s (30 atoms, 50 k-points, 10 steps) on 16 vCPUs, summing to 4.3 min.", "r²SCAN single point, 8 runs: from 14 s (10 atoms, 1,200 k-points) to 64 s (30 atoms, 100 k-points, cell with vacuum) on 16 vCPUs, summing to 4.9 min.", "r²SCAN single point, 3 runs (5 atoms): from 79 s (2,352 k-points) to 2.1 min (2,340 k-points) on 4 vCPUs (Intel Xeon), summing to 5.3 min.", "Together these used 4.0 vCPU-hours.", "These runs were for 6 cuts of its faces together."]}}